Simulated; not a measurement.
{"formula": "La6CSe3S2", "space_group": "C2/m", "property": "optical response and colour of a metal", "method": {"name": "r²SCAN+rVV10", "program": "dft", "known_error": "In our tests on 21 metals, its reflectance near 633 nm missed the measured one by 4 percentage points in the median, but by 19 to 28 in copper, TiN and AuAl₂, and in an earlier test by 38 in VN."}, "notes": ["The spectrum is that of independent particles, without local fields or spin–orbit coupling. The free electrons' damping isn't calculated, but taken as 0.1 eV. The transitions between bands are smeared by 0.1 eV, and their lifetimes, which would smooth peaks and dips, are left out.", "A reflectance is a flat surface's at normal incidence, and the colour is that of its mirror reflection in daylight. They and ε are means over polarisations. The film is free-standing and has that mean ε, and the sunlight is AM1.5G. The sphere is far smaller than the wavelength, and a value for a range is a mean over photon energy. The dip is the lowest clear local minimum from 390 to 750 nm, and its place is only rough.", "r²SCAN+rVV10 misplaces the f levels of La, so the transitions from or to them are unreliable.", "The lowest plasmon is taken as the first energy at which ε₁ rises through zero with an ε₂ under 2, or under 5 if that zero is sharp. The strongest peak of energy loss can lie far higher. Over 8 eV ε₁ often grazes zero, so the plasmon can be many eV wide, and another zero could have counted. Its energy hasn't been tested against measurement."], "values": {"unscreened_plasma_energy_of_free_electrons_eV": 3.31, "least_unscreened_plasma_energy_over_polarisations_eV": 2.9, "polarisation_of_plasmon_and_onset": "in the direction in which the crystal conducts best", "lowest_plasmon_eV": 11.66, "interband_onset_eV": null, "reflectance_percent": {"450 nm": 17, "550 nm": 13, "633 nm": 18, "650 nm": 19}, "permittivity_at_633_nm": {"ε1": 1.2, "ε2": 3.1}, "dip_in_reflectance": {"wavelength_nm": 550, "reflectance_percent": 13}, "interband_ε2": {"0.5 eV": 52, "0.75 eV": 23, "1 eV": 10, "1.25 eV": 4.2, "1.5 eV": 2.3, "2 eV": 2.9, "3 eV": 2.8, "5 eV": 7.0}, "colour_CIELAB": {"L*": 46, "a*": 6, "b*": -5, "C*": 8}, "sunlight_absorbed_by_an_opaque_piece_percent": 56, "daylight_through_a_10_nm_film_percent": 75, "width_of_hyperbolic_range_eV": 0.0, "absorption_of_a_small_sphere_in_water_um2_per_um3": {"400 to 700 nm": 15, "700 to 1350 nm": 24}, "mean_interband_ε2_from_800_to_2500_nm": 14}, "structure": {"cell": {"a": 7.211, "b": 12.483, "c": 7.345, "beta": 109.1}, "sites": [["La", "4i", 0.2369, 0, 0.7755], ["La", "8j", 0.2297, 0.156, 0.2213], ["C", "2a", 0, 0, 0], ["Se", "2d", 0, 0.5, 0.5], ["Se", "4h", 0, 0.1723, 0.5], ["S", "4g", 0, 0.3341, 0]], "relaxed_in": "r²SCAN+rVV10", "starting_structure": "a calculated one from the Alexandria database"}, "ground_state": {"method": "r²SCAN+rVV10", "program": "dft", "energy_above_hull_meV_per_atom": 0, "magnetic_order": "none"}, "notes_on_the_results": {"notes": ["The free electrons' plasma energy is 3.31 eV (3.5 at 5° from a, 3.5 along b and 2.9 nearly perpendicular to the ab plane). The plasmon is given for light polarised in the direction in which the crystal conducts best. That polarisation's ε₁ first rises through zero at 1.76 eV, but with an ε₂ of 2.7 that is too damped to count as a plasmon. With such a loss a zero counts only if its width is under a fifth of its energy, and this one's width is 0.78 eV. The lowest zero that is sharp, or has little loss, is the plasmon at 11.66 eV.", "Up to 8 eV, the mean ε₂ of the transitions between bands has local peaks of 5.0 at 3.6 eV and 8.7 at 6.2 eV. For light polarised in the direction in which the crystal conducts best, the ε₂ of the transitions between bands is already over 1 at 0.3 eV, the lowest energy that is looked at, so no onset is given. A clear window, in which it stays under 1 just above the plasmon, is looked for only where the plasmon lies under 5 eV.", "Between 0.5 and 5 eV, a small sphere of it in water absorbs with its most prominent peak at 1.53 eV, where its cross-section for each volume is 69 μm² per μm³ and ε is −3.4 + 2.0i for the polarisation that absorbs most. The sphere's plasmon needs ε₁ near −3.5 and a small ε₂.", "From 6.71 eV to 6.87 eV, ε₁ is negative for one polarisation and positive for another, and that is the widest of several such stretches. But to count as hyperbolic it has to be larger in size than ε₂ in both, and no such range is 0.05 eV wide. Within that stretch it comes nearest at 6.76 eV, where ε is −0.36 + 8.3i nearly perpendicular to the bc plane and 0.29 + 7.8i at 7° from c."]}, "run_times": {"this_property": ["r²SCAN+rVV10 single point with independent-particle optics (12 atoms, 6×6×6 k-mesh, 225 bands, k·p interpolation between the k-points): 93 s on 16 vCPUs (AMD EPYC)."]}}